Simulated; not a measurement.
{"formula": "C10H8Cl2CuN2", "space_group": "C2/c", "property": "orbital make-up of the electronic states", "method": {"name": "r²SCAN+rVV10, with Löwdin's projections of the states", "program": "our DFT code", "known_error": "In our tests on 61 crystals, our DFT code and VASP agreed within 0.05 eV on a centre and 1 point on a share nine times in ten, but another choice of orbitals often changes a share by 10 to 60% of itself, and typically moves a centre by 0.1 eV, or by 0.3 for an early metal's d and 0.7 for a metal's p."}, "notes": ["Our DFT code projects the states on free atoms' orbitals, made orthogonal by Löwdin's method, and our own script averages over energy, so counts and shares are approximate.", "A shell's centre is the mean energy of the middle 80% of its filled states, over all its element's atoms, and its marks are the means around their 10% and 90% points. Its count includes its share of the bonds, so a formally empty shell has one too.", "What a shell has below the lowest energy that is counted, as in the 2s bands of N, O and F, is left out, so its count can be short.", "Energies are from the valence-band top, and states are counted down to −12 eV. A shell may have gaps between its marks, so its centre is a mean and needn't be a level. Weight in a distant band can pull a mark far out, and the centre too.", "The shares of the highest filled and the lowest empty state are means over any states that are degenerate with them. Those within 0.3 eV can differ, since a flatter band nearby can outweigh that state.", "The rest of the states lies in shells that aren't named, such as most elements' outer s, or in no orbital, as between the atoms. Most metals' empty p shells aren't projected on, so their neighbours' counts and shares take in part of that weight.", "The remaining notes are on the crystal's structure and ground state.", "r²SCAN binds monovalent Cu in halides too weakly against divalent Cu and the metal, by 0.3 to 0.5 eV for each Cu atom in our tests against measurement. So it makes the real CuCl, CuBr and CuI unstable, and halides with less Cu too stable.", "Without a U, the gap in r²SCAN+rVV10 of a compound with moments on an open d shell can be several times too narrow.", "r²SCAN+rVV10 can choose the wrong magnetic order, or give one to a crystal that really has none."], "caution": "The crystal's structure or ground state is in some doubt; see the notes after the results.", "values": {"filled_shells": {"N 2p": {"electrons_per_atom": 3.4, "centre_eV": -5.07, "lower_mark_eV": -9.4, "upper_mark_eV": -2.0}, "H 1s": {"electrons_per_atom": 0.7, "centre_eV": -6.26, "lower_mark_eV": -9.7, "upper_mark_eV": -3.8}, "Cu 3d": {"electrons_per_atom": 9.3, "centre_eV": -2.16, "lower_mark_eV": -3.9, "upper_mark_eV": -0.7}, "C 2p": {"electrons_per_atom": 2.6, "centre_eV": -5.36, "lower_mark_eV": -9.3, "upper_mark_eV": -1.9}, "Cl 3p": {"electrons_per_atom": 5.6, "centre_eV": -1.83, "lower_mark_eV": -3.5, "upper_mark_eV": -0.6}}, "shares_within_0.3_eV_of_the_valence_band_top_percent": {"Cl 3p": 43, "Cu 3d": 28, "N 2p": 17, "C 2p": 4, "H 1s": 1, "the rest": 7}, "shares_within_0.3_eV_of_the_conduction_band_bottom_percent": {"Cu 3d": 55, "Cl 3p": 22, "N 2p": 13, "C 2p": 2, "H 1s": 1, "the rest": 7}, "shares_of_the_highest_filled_state_percent": {"Cl 3p": 40, "Cu 3d": 28, "N 2p": 20, "C 2p": 5, "H 1s": 1, "the rest": 6}, "shares_of_the_lowest_empty_state_percent": {"Cu 3d": 55, "Cl 3p": 22, "N 2p": 12, "C 2p": 2, "H 1s": 1, "the rest": 8}, "other_spins_edge_below_the_valence_band_top_eV": 0.29, "other_spins_edge_above_the_conduction_band_bottom_eV": 0.42, "top_and_bottom_have_opposite_spins": true}, "structure": {"cell": {"a": 16.46, "b": 8.992, "c": 7.104, "beta": 110.41}, "sites": [["N", "8f", 0.0741, 0.2379, 0.3992], ["H", "8f", 0.062, 0.3887, 0.8517], ["H", "8f", 0.1712, 0.1162, 0.598], ["H", "8f", 0.2047, 0.4083, 0.1183], ["H", "8f", 0.2382, 0.1596, 0.2476], ["Cu", "4e", 0, 0.0672, 0.25], ["C", "8f", 0.0421, 0.3734, 0.3309], ["C", "8f", 0.0876, 0.4972, 0.9085], ["C", "8f", 0.1503, 0.2281, 0.5485], ["C", "8f", 0.1679, 0.4917, 0.5595], ["C", "8f", 0.1996, 0.3525, 0.6325], ["Cl", "8f", 0.089, 0.1082, 0.9461]], "relaxed_in": "r²SCAN+rVV10", "starting_structure": "a measured one from the Crystallography Open Database"}, "ground_state": {"method": "r²SCAN+rVV10", "program": "our DFT code", "energy_above_hull_meV_per_atom": 248, "magnetic_order": "ferromagnetic", "kind_of_order_is_decided_in_this_method": false}, "notes_on_the_results": {"notes": ["The remaining notes are on the crystal's structure and ground state.", "The magnetic order is undecided, since the lowest states are too close to rank with confidence.", "The gap depends on the order: in r²SCAN+rVV10 and on the same k-points, another state, with opposed spins and no net moment, has a gap that is 0.12 eV wider."]}, "run_times": {"this_property": ["Our DFT code, r²SCAN+rVV10 single point with density of states (46 atoms, 4×4×4 k-mesh, 576-point k-mesh for the density of states, spin-polarised): 5.8 min on 16 vCPUs (Intel Xeon)."]}}